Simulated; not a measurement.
{"material": "amorphous Co₇₃B₂₁Mo₆", "nominal_atomic_percent": {"B": 21.0, "Co": 73.0, "Mo": 6.0}, "how_its_cells_were_made": "The learned potential PET-OMat-S 1.0 cooled 4 melts of about 100 atoms (starting temperature 2500 to 2600 K) at 69 to 73 K/ps, with its pressure corrected to DFT's, to 45% of their starting temperature, and then to 300 K in a few ps. VASP, in r²SCAN at one k-point, with collinear spin from a ferromagnetic start, then relaxed each glass's atoms and volume at 0 K. So fast a quench leaves more disorder than a real glass has, and the composition may really crystallise or unmix.", "cell": "Number 4 of 4. One cell's values scatter about the glass's.", "atoms_in_the_cell": {"B": 21, "Co": 73, "Mo": 6}, "structure": {"method": "A learned potential's quench, relaxed in r²SCAN by VASP.", "cubic_cell_side_angstrom": 10.004, "positions_angstrom": {"B": [[2.09, 6.53, 3.08], [6.43, 3.81, 8.44], [7.92, 3.99, 2.91], [0.0, 8.41, 9.9], [2.29, 9.46, 1.64], [2.37, 4.21, 5.17], [8.75, 7.39, 5.0], [9.84, 3.87, 2.35], [2.43, 9.18, 7.56], [7.68, 5.6, 2.25], [1.89, 4.94, 9.04], [9.18, 5.45, 9.81], [5.1, 9.04, 5.82], [3.63, 6.41, 6.95], [5.98, 7.93, 2.87], [4.25, 5.35, 1.46], [7.32, 7.63, 7.67], [8.79, 1.08, 3.48], [8.92, 4.43, 5.78], [1.34, 2.16, 0.21], [1.21, 1.07, 8.85]], "Co": [[3.22, 2.65, 6.25], [5.32, 0.77, 1.82], [5.47, 0.87, 5.01], [3.28, 0.84, 2.85], [1.83, 7.16, 7.59], [0.6, 3.35, 6.11], [0.52, 4.04, 0.35], [7.56, 5.62, 8.68], [1.46, 3.0, 8.31], [1.9, 2.44, 4.2], [4.56, 2.73, 4.17], [9.05, 9.24, 4.19], [9.23, 3.02, 4.1], [0.27, 1.06, 5.13], [0.76, 0.2, 0.53], [7.18, 1.61, 8.47], [0.25, 5.99, 5.94], [5.37, 2.41, 9.75], [6.36, 9.56, 7.27], [8.91, 9.5, 1.74], [5.47, 4.78, 9.98], [3.12, 3.72, 0.09], [1.0, 4.78, 3.76], [8.6, 8.92, 6.59], [8.11, 3.44, 7.33], [7.02, 2.21, 3.07], [0.88, 6.52, 9.74], [4.38, 2.88, 1.83], [0.48, 9.33, 8.18], [4.41, 4.69, 5.63], [2.52, 6.33, 5.04], [6.07, 7.51, 9.27], [9.35, 7.2, 8.04], [2.3, 8.53, 9.6], [6.88, 8.43, 5.05], [6.43, 6.16, 4.0], [1.73, 1.0, 6.93], [6.96, 9.88, 3.21], [2.25, 4.92, 7.04], [9.93, 4.84, 8.0], [2.91, 0.47, 5.01], [9.7, 5.79, 1.85], [4.23, 6.62, 3.1], [3.48, 1.84, 8.52], [9.44, 1.32, 7.34], [4.21, 8.16, 8.13], [2.24, 5.55, 1.43], [1.91, 2.98, 2.04], [3.28, 8.33, 5.93], [5.62, 2.48, 6.94], [0.98, 7.92, 1.65], [0.92, 0.33, 3.03], [2.47, 8.48, 3.53], [8.7, 5.48, 4.09], [3.34, 4.5, 3.36], [6.66, 8.85, 1.12], [7.41, 1.2, 0.83], [4.69, 8.98, 3.87], [5.31, 0.04, 9.41], [3.49, 6.19, 9.35], [5.57, 5.87, 7.59], [4.15, 0.34, 7.05], [8.38, 7.2, 0.43], [5.85, 4.42, 2.55], [8.05, 7.53, 2.84], [6.12, 6.51, 1.41], [9.53, 1.99, 1.81], [5.11, 6.95, 5.6], [7.72, 6.19, 6.26], [9.32, 2.07, 9.47], [3.13, 1.01, 0.54], [0.36, 7.19, 3.8], [4.18, 4.07, 8.02]], "Mo": [[8.11, 9.39, 9.11], [7.74, 1.27, 5.56], [6.84, 3.82, 5.1], [0.89, 8.65, 5.74], [4.15, 8.28, 1.23], [7.82, 3.86, 0.63]]}}, "density": {"method": "The volume that VASP's r²SCAN gave after the learned potential's quench.", "known_error": "Against 31 measured amorphous metals it was 3% high on average, and its root-mean-square error in a change was 9%.", "g_per_cm3": 8.47}}